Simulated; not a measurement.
{"material": "amorphous ZrO₂ on SiGe", "family": "amorphous oxides melted in DFT on cubic channels", "design": {"channel": "SiGe", "host": "Zr", "guest": null, "share": 0.3, "nitrogen": 0}, "what": "one periodic stack of amorphous ZrO₂ and SiGe(001), with two interfaces", "formula": "Zr38Ge44O92Si44", "method": "A stack is periodic, with two abrupt interfaces on SiGe(001), and has no native oxide, interlayer, hydrogen or fixed charge. The insulator has just enough extra anions to take the electrons of the faces' cut bonds. The channel is an unstrained, ordered cell of eight atoms, and not a random alloy. The insulator was first melted and quenched between the faces by the learned potential PET-MAD. It was melted again by Langevin dynamics in r²SCAN (420 eV, Γ point, steps of 3 fs, every mass set to 25 u), for 3.6 ps at 4500 K, and cooled over 8.1 ps. The channel was held as the potential had left it, and its outer three planes were freed below 1100 K. Then r²SCAN relaxed it for up to about eight steps at one k-point, with the channel's inner planes held, and lined up the two sides by the potentials at their atoms. The insulator's edges are medians over 6 cells of the glass alone, which PET-MAD quenched and r²SCAN relaxed. They are from PBE0 with 1/ε∞ of exact exchange, in one snapshot of PET-MAD's zero-point and 300 K vibrations. The channel's edges are HSE06's at r²SCAN's lattice, with the valence edge raised as spin–orbit coupling raises r²SCAN's. The code is our DFT code, but for the channel's lattice and spin–orbit shift and the glass's ε∞, which are VASP's.", "check_against_measurements": {"summary": "This method failed its check, on eight pairs whose measured values were already known, all by internal photoemission in one group. The insulator's conduction edge over the channel's valence edge was 0.46 eV off about its mean miss (root mean square), where 0.35 was asked. The same stacks gave about 0.6 without the DFT melt, and one value for every pair would give 0.22. The edge lay 0.4 eV too low on silicon, on average, with ZrO₂'s 0.9 eV too low, and 0.4 eV too high on Ge and GaAs. Barriers for holes weren't scored. The channel's gap, which the barrier for electrons subtracts, is unchecked, as are the density, the permittivity and the bonds.", "properties": {}}, "caveats": ["The channel's faces keep much of the shape that the potential gave them. In trials, about three quarters of silicon's bonds to the insulator outlasted the DFT melt, and a third of Ge's and GaAs's. A silica-rich glass may melt only in part, as half or more of a silica layer's bonds outlasted it too.", "A stack has a gap if r²SCAN gives it over 0.3 eV at its one k-point. The others are averaged in, and the mean is unsound if they are the majority.", "By our own rule, a cell is partly crystallised if its cations' strongest Bragg peak is over half a perfect crystal's. Glassy ones have 0.15 to 0.4 of it, and some lie between.", "The hybrid's gaps of these glasses can miss those of real films by about 2 eV either way. Silica's is 9.9 eV against a measured 8.9 (Afanas'ev and Stesmans, 2000)."], "this_stack": {"electron_barrier_ev": 0.946, "hole_barrier_ev": 3.621, "r2scan_gap_at_one_k_point_ev": 1.265}, "mean_of_all_stacks": {"electron_barrier_ev": 1.351, "hole_barrier_ev": 3.216, "percent_with_a_gap": 100.0}, "partly_crystallised": false, "strongest_bragg_peak_of_the_cations": 0.269, "mean_atom_of_the_channel_faces": {"bonds_to_insulator_anions": 2.0, "bonds_to_insulator_cations": 0.0, "bonds_along_the_face": 0.0, "share_with_under_four_bonds": 0.188}, "largest_force_left_ev_angstrom": 0.301, "without_the_dft_melt": {"electron_barrier_ev": 1.665, "hole_barrier_ev": 2.902}, "share_of_face_bonds_that_outlasted_the_dft_melt": 0.38, "share_of_insulator_bonds_that_outlasted_it": 0.13, "oxygen_oxygen_bonds": 0, "structure_from_learned_potential": {"lattice_angstrom": [[11.106, 0.0, 0.0], [0.0, 11.106, 0.0], [0.0, 0.0, 31.449]], "sites_fractional": [["Si", 0.9772, 0.975, 0.4394], ["Ge", 0.2673, 0.2559, 0.4347], ["Si", 0.0212, 0.5277, 0.4414], ["Ge", 0.2237, 0.7463, 0.4408], ["Si", 0.5476, 0.9934, 0.4473], ["Ge", 0.7217, 0.2392, 0.4419], ["Si", 0.4672, 0.4916, 0.4437], ["Ge", 0.7745, 0.7558, 0.4382], ["Si", 0.1178, 0.3777, 0.3983], ["Ge", 0.3924, 0.103, 0.4007], ["Si", 0.1123, 0.876, 0.3936], ["Ge", 0.373, 0.6321, 0.3985], ["Si", 0.6082, 0.3808, 0.3992], ["Ge", 0.8788, 0.13, 0.4002], ["Si", 0.6295, 0.8677, 0.3955], ["Ge", 0.8865, 0.619, 0.3933], ["Si", 0.0016, 0.2506, 0.3543], ["Ge", 0.2479, 0.0003, 0.3541], ["Si", 0.0014, 0.7488, 0.3501], ["Ge", 0.2461, 0.5023, 0.354], ["Si", 0.5001, 0.2452, 0.3544], ["Ge", 0.7501, 0.0038, 0.3538], ["Si", 0.5016, 0.7486, 0.3535], ["Ge", 0.7426, 0.4975, 0.3544], ["Si", 0.1223, 0.125, 0.309], ["Ge", 0.3778, 0.375, 0.309], ["Si", 0.1223, 0.625, 0.309], ["Ge", 0.3778, 0.875, 0.309], ["Si", 0.6223, 0.125, 0.309], ["Ge", 0.8778, 0.375, 0.309], ["Si", 0.6223, 0.625, 0.309], ["Ge", 0.8778, 0.875, 0.309], ["Si", 0.0027, 0.0, 0.2649], ["Ge", 0.2472, 0.25, 0.2649], ["Si", 0.0027, 0.5, 0.2649], ["Ge", 0.2472, 0.75, 0.2649], ["Si", 0.5027, 0.0, 0.2649], ["Ge", 0.7472, 0.25, 0.2649], ["Si", 0.5027, 0.5, 0.2649], ["Ge", 0.7472, 0.75, 0.2649], ["Si", 0.1223, 0.375, 0.2207], ["Ge", 0.3778, 0.125, 0.2207], ["Si", 0.1223, 0.875, 0.2207], ["Ge", 0.3778, 0.625, 0.2207], ["Si", 0.6223, 0.375, 0.2207], ["Ge", 0.8778, 0.125, 0.2207], ["Si", 0.6223, 0.875, 0.2207], ["Ge", 0.8778, 0.625, 0.2207], ["Si", 0.0027, 0.25, 0.1766], ["Ge", 0.2472, 0.0, 0.1766], ["Si", 0.0027, 0.75, 0.1766], ["Ge", 0.2472, 0.5, 0.1766], ["Si", 0.5027, 0.25, 0.1766], ["Ge", 0.7472, 0.0, 0.1766], ["Si", 0.5027, 0.75, 0.1766], ["Ge", 0.7472, 0.5, 0.1766], ["Si", 0.1223, 0.125, 0.1324], ["Ge", 0.3778, 0.375, 0.1324], ["Si", 0.1223, 0.625, 0.1324], ["Ge", 0.3778, 0.875, 0.1324], ["Si", 0.6223, 0.125, 0.1324], ["Ge", 0.8778, 0.375, 0.1324], ["Si", 0.6223, 0.625, 0.1324], ["Ge", 0.8778, 0.875, 0.1324], ["Si", 0.0072, 0.995, 0.0877], ["Ge", 0.2493, 0.2496, 0.0888], ["Si", 0.9989, 0.5039, 0.0893], ["Ge", 0.2514, 0.7519, 0.086], ["Si", 0.507, 0.9955, 0.0892], ["Ge", 0.7494, 0.2522, 0.0859], ["Si", 0.5036, 0.5002, 0.0868], ["Ge", 0.7497, 0.7503, 0.0865], ["Si", 0.1162, 0.3761, 0.0483], ["Ge", 0.3903, 0.1292, 0.0471], ["Si", 0.1249, 0.8736, 0.0396], ["Ge", 0.3935, 0.6372, 0.0416], ["Si", 0.6246, 0.3813, 0.0401], ["Ge", 0.8856, 0.1199, 0.0446], ["Si", 0.6109, 0.8622, 0.0437], ["Ge", 0.8907, 0.631, 0.0411], ["Si", 0.0249, 0.2344, 0.0023], ["Ge", 0.249, 0.0252, 0.0006], ["Si", 0.0366, 0.7258, 0.9923], ["Ge", 0.2372, 0.5115, 0.007], ["Si", 0.5291, 0.2253, 0.9992], ["Ge", 0.7336, 0.0045, 0.0047], ["Si", 0.5222, 0.6934, 0.9795], ["Ge", 0.746, 0.5233, 0.9949], ["O", 0.1814, 0.0463, 0.5713], ["Zr", 0.4484, 0.9358, 0.9088], ["Zr", 0.9681, 0.7485, 0.6073], ["O", 0.7722, 0.5882, 0.7244], ["O", 0.5559, 0.866, 0.8546], ["O", 0.3901, 0.8994, 0.7794], ["O", 0.1102, 0.2775, 0.734], ["O", 0.3471, 0.5971, 0.7969], ["O", 0.1247, 0.6222, 0.4563], ["O", 0.1846, 0.7493, 0.8185], ["O", 0.9999, 0.5791, 0.5639], ["O", 0.1366, 0.6222, 0.9816], ["O", 0.6486, 0.4135, 0.774], ["O", 0.7567, 0.226, 0.7391], ["O", 0.2582, 0.6874, 0.7206], ["O", 0.4948, 0.5354, 0.6164], ["O", 0.4568, 0.2509, 0.9546], ["O", 0.787, 0.977, 0.539], ["Zr", 0.7309, 0.4079, 0.7148], ["O", 0.0387, 0.8212, 0.5521], ["Zr", 0.5087, 0.8594, 0.6355], ["O", 0.8538, 0.8611, 0.8542], ["O", 0.8731, 0.8791, 0.451], ["O", 0.004, 0.7345, 0.768], ["Zr", 0.5414, 0.2448, 0.891], ["O", 0.5009, 0.5549, 0.4879], ["Zr", 0.4776, 0.5794, 0.5534], ["Zr", 0.2632, 0.2488, 0.9317], ["Zr", 0.4053, 0.7675, 0.8229], ["O", 0.9538, 0.039, 0.7261], ["O", 0.0514, 0.0166, 0.4807], ["O", 0.438, 0.2818, 0.635], ["O", 0.0332, 0.3825, 0.6224], ["Zr", 0.3159, 0.3458, 0.5245], ["Zr", 0.6899, 0.9922, 0.8489], ["O", 0.6219, 0.9438, 0.5932], ["O", 0.0747, 0.9421, 0.8773], ["Zr", 0.1442, 0.9283, 0.5253], ["O", 0.1367, 0.1725, 0.6624], ["O", 0.1886, 0.2153, 0.8178], ["O", 0.8909, 0.9072, 0.6201], ["Zr", 0.78, 0.0302, 0.7263], ["O", 0.4751, 0.575, 0.9551], ["O", 0.2979, 0.1385, 0.7423], ["O", 0.153, 0.447, 0.798], ["Zr", 0.5598, 0.172, 0.6626], ["O", 0.5361, 0.5552, 0.7085], ["O", 0.5524, 0.6829, 0.7817], ["Zr", 0.4014, 0.985, 0.7265], ["O", 0.4821, 0.4114, 0.8778], ["O", 0.869, 0.6318, 0.647], ["O", 0.4432, 0.3196, 0.7888], ["O", 0.954, 0.2809, 0.9608], ["Zr", 0.6686, 0.8487, 0.5358], ["O", 0.3634, 0.3881, 0.4568], ["Zr", 0.0843, 0.3985, 0.6881], ["O", 0.7135, 0.4335, 0.6468], ["O", 0.6633, 0.6666, 0.9895], ["Zr", 0.4243, 0.4345, 0.6658], ["O", 0.6927, 0.2202, 0.6007], ["Zr", 0.0391, 0.854, 0.817], ["Zr", 0.9173, 0.6988, 0.7108], ["Zr", 0.3747, 0.523, 0.9064], ["O", 0.0507, 0.5518, 0.718], ["O", 0.6973, 0.2986, 0.9159], ["O", 0.6337, 0.1266, 0.9897], ["Zr", 0.7886, 0.0322, 0.6001], ["O", 0.0292, 0.7944, 0.6725], ["O", 0.5055, 0.844, 0.7036], ["Zr", 0.2133, 0.7772, 0.6705], ["O", 0.1932, 0.3193, 0.569], ["O", 0.7126, 0.0167, 0.7867], ["O", 0.1436, 0.6701, 0.6196], ["O", 0.9308, 0.1664, 0.6008], ["Zr", 0.9174, 0.9166, 0.9102], ["O", 0.5621, 0.3239, 0.7015], ["Zr", 0.271, 0.3033, 0.7685], ["O", 0.9319, 0.3508, 0.8629], ["Zr", 0.1054, 0.3472, 0.8502], ["O", 0.6231, 0.1777, 0.8367], ["O", 0.4941, 0.8159, 0.9538], ["O", 0.9884, 0.7855, 0.9489], ["O", 0.12, 0.1899, 0.8953], ["O", 0.5379, 0.7396, 0.5677], ["O", 0.3777, 0.6804, 0.8795], ["Zr", 0.6632, 0.3309, 0.5503], ["O", 0.6575, 0.5207, 0.5541], ["Zr", 0.1125, 0.183, 0.6016], ["O", 0.5511, 0.9163, 0.4908], ["O", 0.7803, 0.8325, 0.7224], ["Zr", 0.6994, 0.6022, 0.6198], ["O", 0.308, 0.0228, 0.948], ["O", 0.6343, 0.7298, 0.6544], ["O", 0.5793, 0.0535, 0.9024], ["Zr", 0.8569, 0.3259, 0.6248], ["O", 0.7242, 0.073, 0.6654], ["O", 0.228, 0.4048, 0.8899], ["Zr", 0.1726, 0.6201, 0.7709], ["O", 0.8346, 0.4052, 0.5675], ["O", 0.3265, 0.9266, 0.8614], ["Zr", 0.6264, 0.7196, 0.7246], ["Zr", 0.4808, 0.5034, 0.7676], ["O", 0.7942, 0.7072, 0.5729], ["O", 0.483, 0.3437, 0.5426], ["Zr", 0.8473, 0.5655, 0.5316], ["Zr", 0.1527, 0.5081, 0.5925], ["O", 0.1517, 0.164, 0.985], ["O", 0.2383, 0.4552, 0.6494], ["O", 0.7468, 0.7077, 0.492], ["O", 0.6214, 0.117, 0.4529], ["O", 0.5473, 0.1027, 0.7293], ["O", 0.3305, 0.4358, 0.7274], ["O", 0.2414, 0.2161, 0.4884], ["O", 0.2947, 0.5224, 0.5474], ["O", 0.2284, 0.9464, 0.6994], ["O", 0.3563, 0.1708, 0.8836], ["O", 0.8029, 0.9597, 0.9571], ["Zr", 0.6051, 0.2263, 0.7753], ["Zr", 0.8602, 0.2483, 0.9068], ["O", 0.3462, 0.8013, 0.6284], ["O", 0.2534, 0.8248, 0.4883], ["O", 0.9311, 0.4952, 0.48], ["O", 0.7296, 0.2912, 0.4951], ["O", 0.1181, 0.9975, 0.7961], ["O", 0.8996, 0.3558, 0.6879], ["Zr", 0.205, 0.0613, 0.8548], ["Zr", 0.1243, 0.0893, 0.7198], ["O", 0.8399, 0.0804, 0.8839], ["O", 0.4543, 0.0284, 0.657], ["O", 0.283, 0.42, 0.9634]]}, "structure_after_r2scan_melt": {"lattice_angstrom": [[11.106, 0.0, 0.0], [0.0, 11.106, 0.0], [0.0, 0.0, 31.449]], "sites_fractional": [["Si", 0.9916, 0.9738, 0.4336], ["Ge", 0.2809, 0.2365, 0.4559], ["Si", 0.0246, 0.5296, 0.4455], ["Ge", 0.2383, 0.75, 0.452], ["Si", 0.5302, 0.0069, 0.4414], ["Ge", 0.7388, 0.2089, 0.4411], ["Si", 0.4363, 0.4871, 0.4552], ["Ge", 0.7721, 0.7868, 0.4401], ["Si", 0.1018, 0.3776, 0.3986], ["Ge", 0.3887, 0.1194, 0.4003], ["Si", 0.1284, 0.8615, 0.3956], ["Ge", 0.3633, 0.6252, 0.4027], ["Si", 0.6322, 0.3604, 0.4006], ["Ge", 0.8862, 0.1183, 0.3948], ["Si", 0.6217, 0.8743, 0.3954], ["Ge", 0.8782, 0.6266, 0.4022], ["Si", 0.9968, 0.2498, 0.3514], ["Ge", 0.2483, 0.9996, 0.3554], ["Si", 0.9986, 0.7463, 0.3523], ["Ge", 0.2421, 0.4966, 0.3548], ["Si", 0.5008, 0.2501, 0.3535], ["Ge", 0.7463, 0.0005, 0.3513], ["Si", 0.4969, 0.7415, 0.3553], ["Ge", 0.7503, 0.5009, 0.3568], ["Si", 0.1223, 0.125, 0.309], ["Ge", 0.3778, 0.375, 0.309], ["Si", 0.1223, 0.625, 0.309], ["Ge", 0.3778, 0.875, 0.309], ["Si", 0.6223, 0.125, 0.309], ["Ge", 0.8778, 0.375, 0.309], ["Si", 0.6223, 0.625, 0.309], ["Ge", 0.8778, 0.875, 0.309], ["Si", 0.0027, 0.0, 0.2649], ["Ge", 0.2472, 0.25, 0.2649], ["Si", 0.0027, 0.5, 0.2649], ["Ge", 0.2472, 0.75, 0.2649], ["Si", 0.5027, 0.0, 0.2649], ["Ge", 0.7472, 0.25, 0.2649], ["Si", 0.5027, 0.5, 0.2649], ["Ge", 0.7472, 0.75, 0.2649], ["Si", 0.1223, 0.375, 0.2207], ["Ge", 0.3778, 0.125, 0.2207], ["Si", 0.1223, 0.875, 0.2207], ["Ge", 0.3778, 0.625, 0.2207], ["Si", 0.6223, 0.375, 0.2207], ["Ge", 0.8778, 0.125, 0.2207], ["Si", 0.6223, 0.875, 0.2207], ["Ge", 0.8778, 0.625, 0.2207], ["Si", 0.0027, 0.25, 0.1766], ["Ge", 0.2472, 0.0, 0.1766], ["Si", 0.0027, 0.75, 0.1766], ["Ge", 0.2472, 0.5, 0.1766], ["Si", 0.5027, 0.25, 0.1766], ["Ge", 0.7472, 0.0, 0.1766], ["Si", 0.5027, 0.75, 0.1766], ["Ge", 0.7472, 0.5, 0.1766], ["Si", 0.1223, 0.125, 0.1324], ["Ge", 0.3778, 0.375, 0.1324], ["Si", 0.1223, 0.625, 0.1324], ["Ge", 0.3778, 0.875, 0.1324], ["Si", 0.6223, 0.125, 0.1324], ["Ge", 0.8778, 0.375, 0.1324], ["Si", 0.6223, 0.625, 0.1324], ["Ge", 0.8778, 0.875, 0.1324], ["Si", 0.0053, 0.9941, 0.0861], ["Ge", 0.2527, 0.2478, 0.089], ["Si", 0.9937, 0.5065, 0.0889], ["Ge", 0.2482, 0.7465, 0.0865], ["Si", 0.5027, 0.0042, 0.0886], ["Ge", 0.7505, 0.2488, 0.0877], ["Si", 0.5035, 0.494, 0.0848], ["Ge", 0.7439, 0.7602, 0.0849], ["Si", 0.111, 0.3706, 0.0508], ["Ge", 0.395, 0.1381, 0.0425], ["Si", 0.1256, 0.8684, 0.0387], ["Ge", 0.3737, 0.6112, 0.042], ["Si", 0.627, 0.3666, 0.0396], ["Ge", 0.8701, 0.1147, 0.0428], ["Si", 0.6216, 0.9017, 0.041], ["Ge", 0.8877, 0.6398, 0.0405], ["Si", 0.024, 0.2276, 0.007], ["Ge", 0.2513, 0.0177, 0.004], ["Si", 0.0361, 0.7248, 0.9891], ["Ge", 0.2303, 0.4867, 0.0045], ["Si", 0.5239, 0.2397, 0.9888], ["Ge", 0.7417, 0.0115, 0.9885], ["Si", 0.4961, 0.7069, 0.9897], ["Ge", 0.7366, 0.5271, 0.0026], ["O", 0.0449, 0.9738, 0.834], ["Zr", 0.6704, 0.1418, 0.8937], ["Zr", 0.1028, 0.0504, 0.5332], ["O", 0.7116, 0.6136, 0.7551], ["O", 0.4693, 0.481, 0.7667], ["O", 0.1989, 0.976, 0.7693], ["O", 0.1347, 0.6124, 0.9759], ["O", 0.4294, 0.7096, 0.9432], ["O", 0.0316, 0.4395, 0.6044], ["O", 0.3076, 0.9768, 0.9528], ["O", 0.3881, 0.7466, 0.5642], ["O", 0.2675, 0.3938, 0.9602], ["O", 0.6876, 0.3536, 0.6422], ["O", 0.4668, 0.3376, 0.6843], ["O", 0.4381, 0.6847, 0.7283], ["O", 0.6101, 0.954, 0.557], ["O", 0.7983, 0.5134, 0.9499], ["O", 0.8841, 0.8948, 0.4541], ["Zr", 0.5184, 0.2928, 0.6143], ["O", 0.6709, 0.3477, 0.7462], ["Zr", 0.4185, 0.5132, 0.6985], ["O", 0.0209, 0.5095, 0.8813], ["O", 0.0583, 0.0336, 0.4747], ["O", 0.7135, 0.1219, 0.7225], ["Zr", 0.3858, 0.3412, 0.9147], ["O", 0.5627, 0.4279, 0.4405], ["Zr", 0.1485, 0.5671, 0.6346], ["Zr", 0.5947, 0.3609, 0.8069], ["Zr", 0.5294, 0.658, 0.7871], ["O", 0.8038, 0.9818, 0.8833], ["O", 0.0739, 0.1996, 0.5701], ["O", 0.9505, 0.5564, 0.7844], ["O", 0.8257, 0.2006, 0.5915], ["Zr", 0.2038, 0.3159, 0.559], ["Zr", 0.972, 0.8976, 0.8852], ["O", 0.2326, 0.1979, 0.5094], ["O", 0.6405, 0.6834, 0.8958], ["Zr", 0.7785, 0.8248, 0.5521], ["O", 0.4127, 0.8811, 0.7772], ["O", 0.0796, 0.9738, 0.5953], ["O", 0.9399, 0.8023, 0.7541], ["Zr", 0.8691, 0.2017, 0.7259], ["O", 0.5584, 0.9651, 0.8869], ["O", 0.151, 0.4436, 0.8035], ["O", 0.2245, 0.5008, 0.5611], ["Zr", 0.4, 0.8642, 0.7116], ["O", 0.5542, 0.1354, 0.6508], ["O", 0.262, 0.4665, 0.7324], ["Zr", 0.9171, 0.0388, 0.6192], ["O", 0.5298, 0.461, 0.9136], ["O", 0.9241, 0.1819, 0.6615], ["O", 0.4615, 0.2344, 0.7728], ["O", 0.1511, 0.7687, 0.867], ["Zr", 0.6807, 0.5599, 0.6135], ["O", 0.3365, 0.3836, 0.4687], ["Zr", 0.061, 0.9049, 0.722], ["O", 0.4566, 0.5565, 0.5013], ["O", 0.4074, 0.3653, 0.8431], ["Zr", 0.2296, 0.8832, 0.6101], ["O", 0.2478, 0.9484, 0.5449], ["Zr", 0.9742, 0.4058, 0.8299], ["Zr", 0.0675, 0.127, 0.802], ["Zr", 0.6844, 0.8377, 0.8688], ["O", 0.7347, 0.2966, 0.9103], ["O", 0.0355, 0.0291, 0.9209], ["O", 0.6222, 0.1345, 0.9702], ["Zr", 0.5834, 0.9673, 0.6271], ["O", 0.7961, 0.4321, 0.8401], ["O", 0.5233, 0.4797, 0.5893], ["Zr", 0.1173, 0.5702, 0.7518], ["O", 0.7646, 0.947, 0.6202], ["O", 0.5811, 0.5367, 0.8339], ["O", 0.0787, 0.5966, 0.6906], ["O", 0.6695, 0.7212, 0.5898], ["Zr", 0.1326, 0.6212, 0.9055], ["O", 0.3239, 0.5585, 0.6461], ["Zr", 0.8408, 0.706, 0.7917], ["O", 0.0058, 0.7611, 0.9385], ["Zr", 0.0914, 0.1925, 0.9204], ["O", 0.3218, 0.9944, 0.8438], ["O", 0.9855, 0.2827, 0.9611], ["O", 0.2933, 0.5456, 0.8949], ["O", 0.0397, 0.2381, 0.8577], ["O", 0.1856, 0.7266, 0.7698], ["O", 0.6629, 0.7823, 0.8083], ["Zr", 0.4313, 0.9067, 0.5402], ["O", 0.1539, 0.7223, 0.6074], ["Zr", 0.3881, 0.0408, 0.9024], ["O", 0.4056, 0.9586, 0.6044], ["O", 0.6466, 0.2097, 0.834], ["Zr", 0.3929, 0.5717, 0.5586], ["O", 0.4936, 0.1888, 0.8992], ["O", 0.9164, 0.7062, 0.5557], ["O", 0.4266, 0.0535, 0.7228], ["Zr", 0.8698, 0.3471, 0.6323], ["O", 0.8246, 0.5467, 0.6531], ["O", 0.8788, 0.3694, 0.6985], ["Zr", 0.3142, 0.3718, 0.7904], ["O", 0.7934, 0.2371, 0.4938], ["O", 0.2706, 0.192, 0.9042], ["Zr", 0.7376, 0.4892, 0.7082], ["Zr", 0.5522, 0.198, 0.7144], ["O", 0.5927, 0.5518, 0.6743], ["O", 0.5365, 0.8611, 0.6734], ["Zr", 0.7345, 0.139, 0.541], ["Zr", 0.9491, 0.5352, 0.5509], ["O", 0.1415, 0.1399, 0.9892], ["O", 0.5825, 0.2089, 0.5657], ["O", 0.7283, 0.775, 0.4952], ["O", 0.6344, 0.0923, 0.4632], ["O", 0.9849, 0.9372, 0.6705], ["O", 0.2398, 0.8782, 0.6794], ["O", 0.8753, 0.9986, 0.5481], ["O", 0.1252, 0.6272, 0.4583], ["O", 0.8628, 0.7678, 0.8519], ["O", 0.4008, 0.7096, 0.8337], ["O", 0.5199, 0.8432, 0.0082], ["Zr", 0.362, 0.0672, 0.7827], ["Zr", 0.4618, 0.62, 0.889], ["O", 0.3393, 0.2875, 0.5949], ["O", 0.1447, 0.2681, 0.4316], ["O", 0.8003, 0.4662, 0.574], ["O", 0.977, 0.4756, 0.4921], ["O", 0.9936, 0.068, 0.7431], ["O", 0.9455, 0.266, 0.7834], ["Zr", 0.2531, 0.8299, 0.8166], ["Zr", 0.7135, 0.4707, 0.8987], ["O", 0.6225, 0.6367, 0.9889], ["O", 0.4541, 0.9479, 0.4803], ["O", 0.2321, 0.2017, 0.7911]]}, "structure_after_r2scan": {"lattice_angstrom": [[11.106, 0.0, 0.0], [0.0, 11.106, 0.0], [0.0, 0.0, 31.449]], "sites_fractional": [["Si", 0.9816, 0.9693, 0.4373], ["Ge", 0.2941, 0.2269, 0.4505], ["Si", 0.0201, 0.5235, 0.4461], ["Ge", 0.2315, 0.7456, 0.455], ["Si", 0.5306, 0.0034, 0.4422], ["Ge", 0.7397, 0.2104, 0.4425], ["Si", 0.4274, 0.4878, 0.4616], ["Ge", 0.7633, 0.777, 0.4415], ["Si", 0.1012, 0.3733, 0.3998], ["Ge", 0.3961, 0.1114, 0.3963], ["Si", 0.1242, 0.8598, 0.3988], ["Ge", 0.3587, 0.6255, 0.405], ["Si", 0.6263, 0.3632, 0.4039], ["Ge", 0.8815, 0.1146, 0.3954], ["Si", 0.6202, 0.8692, 0.3954], ["Ge", 0.8784, 0.6251, 0.4016], ["Si", 0.9966, 0.2484, 0.3521], ["Ge", 0.2424, 0.9954, 0.3552], ["Si", 0.0, 0.7474, 0.3531], ["Ge", 0.2422, 0.4947, 0.3563], ["Si", 0.5061, 0.2525, 0.3537], ["Ge", 0.7444, 0.9969, 0.3519], ["Si", 0.4948, 0.7378, 0.3558], ["Ge", 0.7453, 0.4977, 0.3571], ["Si", 0.1223, 0.125, 0.309], ["Ge", 0.3778, 0.375, 0.309], ["Si", 0.1223, 0.625, 0.309], ["Ge", 0.3778, 0.875, 0.309], ["Si", 0.6223, 0.125, 0.309], ["Ge", 0.8778, 0.375, 0.309], ["Si", 0.6223, 0.625, 0.309], ["Ge", 0.8778, 0.875, 0.309], ["Si", 0.0027, 0.0, 0.2649], ["Ge", 0.2472, 0.25, 0.2649], ["Si", 0.0027, 0.5, 0.2649], ["Ge", 0.2472, 0.75, 0.2649], ["Si", 0.5027, 0.0, 0.2649], ["Ge", 0.7472, 0.25, 0.2649], ["Si", 0.5027, 0.5, 0.2649], ["Ge", 0.7472, 0.75, 0.2649], ["Si", 0.1223, 0.375, 0.2207], ["Ge", 0.3778, 0.125, 0.2207], ["Si", 0.1223, 0.875, 0.2207], ["Ge", 0.3778, 0.625, 0.2207], ["Si", 0.6223, 0.375, 0.2207], ["Ge", 0.8778, 0.125, 0.2207], ["Si", 0.6223, 0.875, 0.2207], ["Ge", 0.8778, 0.625, 0.2207], ["Si", 0.0027, 0.25, 0.1766], ["Ge", 0.2472, 0.0, 0.1766], ["Si", 0.0027, 0.75, 0.1766], ["Ge", 0.2472, 0.5, 0.1766], ["Si", 0.5027, 0.25, 0.1766], ["Ge", 0.7472, 0.0, 0.1766], ["Si", 0.5027, 0.75, 0.1766], ["Ge", 0.7472, 0.5, 0.1766], ["Si", 0.1223, 0.125, 0.1324], ["Ge", 0.3778, 0.375, 0.1324], ["Si", 0.1223, 0.625, 0.1324], ["Ge", 0.3778, 0.875, 0.1324], ["Si", 0.6223, 0.125, 0.1324], ["Ge", 0.8778, 0.375, 0.1324], ["Si", 0.6223, 0.625, 0.1324], ["Ge", 0.8778, 0.875, 0.1324], ["Si", 0.0015, 0.995, 0.0856], ["Ge", 0.2507, 0.2489, 0.0887], ["Si", 0.9964, 0.5061, 0.089], ["Ge", 0.2488, 0.7462, 0.086], ["Si", 0.5021, 0.0045, 0.0889], ["Ge", 0.7513, 0.248, 0.0868], ["Si", 0.5058, 0.4933, 0.0871], ["Ge", 0.7443, 0.7585, 0.0846], ["Si", 0.1095, 0.3688, 0.0497], ["Ge", 0.3929, 0.138, 0.0427], ["Si", 0.1239, 0.867, 0.0383], ["Ge", 0.3767, 0.6121, 0.0429], ["Si", 0.6232, 0.3659, 0.0404], ["Ge", 0.8718, 0.1156, 0.0411], ["Si", 0.6228, 0.8986, 0.0403], ["Ge", 0.8871, 0.6363, 0.0403], ["Si", 0.0231, 0.2258, 0.0047], ["Ge", 0.2477, 0.0182, 0.0035], ["Si", 0.0353, 0.7201, 0.9893], ["Ge", 0.2314, 0.4868, 0.0061], ["Si", 0.5195, 0.2402, 0.9892], ["Ge", 0.7388, 0.0117, 0.9885], ["Si", 0.4958, 0.7037, 0.9901], ["Ge", 0.7362, 0.5232, 0.0025], ["O", 0.0603, 0.9458, 0.8316], ["Zr", 0.6683, 0.1345, 0.8954], ["Zr", 0.1232, 0.0678, 0.5315], ["O", 0.6988, 0.5991, 0.7563], ["O", 0.459, 0.471, 0.7661], ["O", 0.1946, 0.9761, 0.7673], ["O", 0.1326, 0.6057, 0.9762], ["O", 0.429, 0.7038, 0.944], ["O", 0.0114, 0.4554, 0.6084], ["O", 0.3061, 0.9766, 0.9522], ["O", 0.3892, 0.7425, 0.5685], ["O", 0.2696, 0.396, 0.9621], ["O", 0.6876, 0.3465, 0.6466], ["O", 0.4582, 0.3329, 0.6823], ["O", 0.4275, 0.6772, 0.7296], ["O", 0.6045, 0.9471, 0.5592], ["O", 0.7985, 0.5105, 0.95], ["O", 0.8746, 0.8861, 0.4577], ["Zr", 0.5223, 0.2904, 0.6149], ["O", 0.659, 0.3353, 0.7474], ["Zr", 0.4104, 0.5071, 0.6974], ["O", 0.0273, 0.4863, 0.881], ["O", 0.0418, 0.035, 0.4785], ["O", 0.708, 0.1137, 0.722], ["Zr", 0.3796, 0.3418, 0.9149], ["O", 0.5503, 0.4244, 0.4436], ["Zr", 0.1393, 0.5737, 0.6324], ["Zr", 0.5817, 0.3508, 0.8081], ["Zr", 0.5205, 0.65, 0.7873], ["O", 0.805, 0.9694, 0.8811], ["O", 0.1014, 0.2343, 0.5563], ["O", 0.9448, 0.5463, 0.7822], ["O", 0.844, 0.1947, 0.59], ["Zr", 0.2432, 0.326, 0.5418], ["Zr", 0.9757, 0.8767, 0.8842], ["O", 0.2662, 0.1651, 0.5028], ["O", 0.6374, 0.6851, 0.894], ["Zr", 0.7618, 0.8141, 0.5501], ["O", 0.3989, 0.8763, 0.7784], ["O", 0.0838, 0.0067, 0.5941], ["O", 0.9313, 0.7861, 0.7497], ["Zr", 0.8661, 0.1897, 0.726], ["O", 0.5547, 0.961, 0.8858], ["O", 0.1469, 0.4471, 0.8034], ["O", 0.2175, 0.5022, 0.562], ["Zr", 0.3953, 0.8559, 0.7129], ["O", 0.5469, 0.13, 0.6511], ["O", 0.2504, 0.4638, 0.7307], ["Zr", 0.9124, 0.031, 0.6218], ["O", 0.5298, 0.4565, 0.9128], ["O", 0.9247, 0.1731, 0.664], ["O", 0.4568, 0.2257, 0.7735], ["O", 0.144, 0.7486, 0.8677], ["Zr", 0.6787, 0.5614, 0.6174], ["O", 0.3359, 0.3714, 0.4767], ["Zr", 0.0614, 0.89, 0.7225], ["O", 0.4418, 0.5456, 0.5088], ["O", 0.403, 0.3563, 0.841], ["Zr", 0.2163, 0.8937, 0.6129], ["O", 0.2477, 0.9408, 0.5452], ["Zr", 0.9702, 0.395, 0.8279], ["Zr", 0.0656, 0.1099, 0.8001], ["Zr", 0.6818, 0.8359, 0.8661], ["O", 0.7323, 0.2895, 0.9127], ["O", 0.0385, 0.014, 0.9163], ["O", 0.6157, 0.1323, 0.9707], ["Zr", 0.5778, 0.9637, 0.6283], ["O", 0.7976, 0.4292, 0.8416], ["O", 0.5269, 0.4754, 0.5947], ["Zr", 0.1089, 0.5715, 0.7513], ["O", 0.7574, 0.9495, 0.6295], ["O", 0.575, 0.5289, 0.834], ["O", 0.0809, 0.6071, 0.6902], ["O", 0.662, 0.722, 0.5927], ["Zr", 0.1344, 0.6015, 0.9062], ["O", 0.3185, 0.5518, 0.6423], ["Zr", 0.8307, 0.695, 0.7886], ["O", 0.0051, 0.7528, 0.9388], ["Zr", 0.0854, 0.181, 0.9166], ["O", 0.3155, 0.9918, 0.844], ["O", 0.9865, 0.2772, 0.9576], ["O", 0.2954, 0.5283, 0.895], ["O", 0.0356, 0.224, 0.8552], ["O", 0.1714, 0.7343, 0.7676], ["O", 0.6532, 0.7781, 0.8056], ["Zr", 0.4258, 0.8996, 0.5417], ["O", 0.1461, 0.732, 0.6065], ["Zr", 0.3863, 0.0391, 0.9016], ["O", 0.3949, 0.9555, 0.606], ["O", 0.6481, 0.2055, 0.8364], ["Zr", 0.387, 0.5685, 0.5689], ["O", 0.4905, 0.1863, 0.9002], ["O", 0.897, 0.6883, 0.5555], ["O", 0.4282, 0.0456, 0.7231], ["Zr", 0.8659, 0.341, 0.6337], ["O", 0.8166, 0.5425, 0.6579], ["O", 0.8754, 0.3619, 0.7021], ["Zr", 0.3046, 0.3679, 0.7884], ["O", 0.7939, 0.2313, 0.4955], ["O", 0.2641, 0.193, 0.9048], ["Zr", 0.7271, 0.4768, 0.7096], ["Zr", 0.5483, 0.1924, 0.7142], ["O", 0.5843, 0.5494, 0.6769], ["O", 0.5317, 0.855, 0.6745], ["Zr", 0.7398, 0.1279, 0.5422], ["Zr", 0.9348, 0.5204, 0.5508], ["O", 0.135, 0.1353, 0.9871], ["O", 0.5956, 0.2016, 0.5681], ["O", 0.7045, 0.7588, 0.4945], ["O", 0.6324, 0.094, 0.4634], ["O", 0.0015, 0.9258, 0.667], ["O", 0.2372, 0.8722, 0.6809], ["O", 0.8539, 0.9784, 0.5533], ["O", 0.1257, 0.6134, 0.4613], ["O", 0.86, 0.757, 0.8485], ["O", 0.3943, 0.7011, 0.834], ["O", 0.5193, 0.8394, 0.0077], ["Zr", 0.3582, 0.0637, 0.7821], ["Zr", 0.462, 0.6164, 0.889], ["O", 0.3569, 0.2961, 0.5862], ["O", 0.1492, 0.2719, 0.4347], ["O", 0.7897, 0.4539, 0.5776], ["O", 0.9618, 0.4705, 0.4906], ["O", 0.982, 0.0481, 0.7451], ["O", 0.9493, 0.2534, 0.7813], ["Zr", 0.2364, 0.8313, 0.8176], ["Zr", 0.7146, 0.4621, 0.8992], ["O", 0.6219, 0.6325, 0.9893], ["O", 0.4574, 0.9424, 0.481], ["O", 0.2238, 0.1979, 0.7876]]}, "definitions": "The barrier for holes is the channel's valence edge less the insulator's, and that for electrons is the insulator's conduction edge less the channel's. By our own rule, the glass's valence edge passes over one filled level for every 20 anions, which in oxides usually puts it 0.2 to 0.7 eV under the highest, and with nitrogen can put it further. Its conduction edge passes over up to as many empty levels that are spread over fewer than ten atoms.", "run_times": ["r²SCAN and HSE06 on the channel's crystal in our DFT code (8 atoms): 40 s on 16 vCPUs (AMD EPYC).", "melt, quench and vibrations of the glass with PET-MAD, 6 runs (99 atoms): 888 to 1,535 s each on 4 vCPUs (AMD EPYC, Intel Xeon).", "r²SCAN relaxation of the glass in our DFT code, 6 runs (99 atoms): 70 to 394 s each on 16 vCPUs (AMD EPYC, Intel Xeon).", "levels of the glass in our DFT code, once with HSE06 and twice with dielectric-dependent PBE0, 6 runs (99 atoms): 195 to 486 s each on 16 vCPUs (AMD EPYC, Intel Xeon).", "melt and quench of the insulator on the channel with PET-MAD, 4 runs (218 atoms): 1,588 to 2,512 s each on 16 vCPUs (AMD EPYC).", "r²SCAN dynamics of the stack in our DFT code, 156 runs (218 atoms): 641 to 4,249 s each on 16 vCPUs (AMD EPYC, Intel Xeon).", "r²SCAN relaxation of the stack in our DFT code, 8 runs (218 atoms): 167 to 332 s each on 16 vCPUs (AMD EPYC)."]}